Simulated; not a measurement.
{"formula": "AlN", "space_group": "Fm-3m", "property": "point defect", "of": {"defect": "Be on Al's site"}, "method": {"name": "r²SCAN supercell at one k-point, searched from several starting structures in PBEsol, corrected for its size, and set against HSE06's band edges", "program": "VASP 6.6.1, with our DFT code for the band edges and the permittivity, and pydefect 0.10.1 for the correction", "known_error": "Twenty-four acceptors' levels were 0.26 eV from measured ones on average, and mostly too deep, and localised holes were up to 0.8 eV too deep; formation energies were 0.5 eV off for Schottky and Frenkel pairs, nearly all in halides, and a like calculation of neutral oxygen vacancies was 0.8 eV off."}, "notes": ["Charges from +1 to −1 were calculated, in a supercell of 78 atoms whose images lie 9.5 Å apart. There, at one mean-value k-point, away from Γ, VASP relaxed eight defect structures with PBEsol, and then, with r²SCAN, the best at each charge that the defect held. A relaxation stops, often at its first step in the second functional, once it is predicted to gain under 4 meV more in the first or 8 meV in the second, and that gain is counted. One that runs out of steps may have up to 50 meV left. The size correction (after Kumagai and Oba) uses a static permittivity of 17.9.", "Aligned by the mean electrostatic potential, HSE06's valence-band top lies 0.67 eV below r²SCAN's, and its conduction-band bottom 0.14 eV below r²SCAN's, whose gap is 5.53 eV with the supercell's settings. Unless it is said below, a deep level stays put while those edges move, so its depth changes by that edge's shift.", "The remaining notes are on the crystal's structure and ground state.", "A real form can lie above another if it is made at high pressure or temperature. DFT can also misrank two forms, as r²SCAN puts rutile above anatase, and hcp Co above bcc.", "The gap in r²SCAN is typically 20 to 30% too narrow, by our tests."], "caution": "Some of these results are doubtful; see the notes after them.", "values": {"host_band_gap_eV": 6.06, "stable_charges": [0, -1], "further_charges_may_be_stable": true, "transition_levels": [{"charges": "0/-1", "above_valence_band_eV": 0.31, "below_conduction_band_eV": 5.75}], "formation_energy_with_fermi_level_at_valence_band_top_eV": {"0": 3.06, "-1": 3.37}, "formation_energy_with_fermi_level_in_mid_gap_eV": 0.34, "growth_for_these_energies": {"favours_the_defect": "most", "chemical_potentials_from_elements_at_0_K_eV": {"Be": -1.34, "Al": -1.89}, "in_equilibrium_with": ["N₂ gas at 1000 K and 1 bar", "solid Be₃N₂ from the Materials Project"]}, "unpaired_electrons": {"0": 1, "-1": 0}}, "structure": {"cell": {"a": 4.038}, "sites": [["Al", "4a", 0, 0, 0], ["N", "4b", 0.5, 0.5, 0.5]], "relaxed_in": "r²SCAN", "starting_structure": "a calculated one from the Materials Project"}, "ground_state": {"method": "r²SCAN", "program": "our DFT code", "energy_above_hull_meV_per_atom": 169, "magnetic_order": "none"}, "notes_on_the_results": {"notes": ["At the level (0/−1) the hole is localised on a single N (one with 5 Al and 1 Be neighbours), though it is at the point of spreading. Its energy is taken from the orbital that it empties, in the distorted cell with that orbital filled, since r²SCAN would spread it out, and moves with the valence-band top from r²SCAN to HSE06. In our tests holes that spread this far over their neighbours came out 0.2 to 0.3 eV too deep in a cell of the usual size. So this acceptor may really be shallow. It isn't known whether the defect can turn positive, since no starting structure put a second hole into the first one's distortion.", "At a charge of −1, it has 6 N at 1.99 to 2.07 Å, where Al had 6 N at 2.02 Å. At a charge of 0 the defect has the localised hole. 45% of its orbital is on one N. The N's 5 bonds to Al, of 2.00 Å, lengthen by between 0.03 and 0.12 Å, and its bond to Be, of 2.01 Å, lengthens by 0.31 Å.", "The following capture's numbers are only for information, and aren't settled, since the carrier is loosely trapped, and in GaN such a one's emission came out 0.8 eV too low. At a charge of 0 the defect can capture an electron from the conduction-band bottom, which frees 5.75 eV. The atoms then move, by 1.3 amu^½ Å in mass-weighted distance, and give 1.06 eV to phonons, so the emission peaks at 4.69 eV. Of that relaxation, 0.34 eV is the correction for the cell's size, mostly for the ions' polarisation beyond it. The motion and its forces are only those within the cell. By the forces that set off that motion, the phonons' mean energy is 87 meV, and so the Huang–Rhys factor is 12. That makes the band 0.71 eV wide at half its height in the cold, and 0.74 eV at 300 K. The two states' parabolas cross 5.2 eV up, which is the classical barrier to capture without light. Any error in HSE06's gap passes into these energies.", "N₂ is taken as no richer than at 1000 K and 1 bar, and all else is at 0 K. With the Fermi level less than 2.68 eV below the conduction-band bottom its energy is below zero, so it would form until it had pushed the Fermi level back.", "Only the nearest neighbours are listed, so longer bonds may be left out. HSE06 often makes so wide a gap too narrow, by a few tenths of an eV or, in the widest, by over 2 eV, so levels may lie further from one edge or both than is given, and one just inside the true gap may be missed. The edges' error also passes into the formation energies of charged states, and of those with a shallow or localised carrier.", "The remaining notes are on the crystal's structure and ground state.", "The crystal lies 169 meV per atom above another structure of this formula, a measured one (COD 9008860) in space group P6_3mc."]}, "run_times": {"this_property": ["Our DFT code, r²SCAN single point (2 atoms, 8×8×8 k-mesh): 4 s on 4 vCPUs (Intel Xeon).", "Our DFT code, HSE06 single point with band energies (2 atoms, 7×7×7 k-mesh, bands at 1 k-point): 4 s on 16 vCPUs (AMD EPYC).", "Our DFT code, r²SCAN single point with band energies (2 atoms, 10×10×10 k-mesh, bands at 4 k-points): 2 s on 4 vCPUs (AMD EPYC).", "Our DFT code, r²SCAN DFPT Γ-point phonons, permittivity and Born charges with their ground state (2 atoms, 8×8×8 k-mesh, further k-points of its own for the field's response): 5 s on 4 vCPUs (AMD EPYC).", "pydefect, finite-size charge corrections, 10 runs: 2 to 3 s each on 4 vCPUs (AMD EPYC), summing to 23 s.", "Its runs, timed or not, include those on the perfect crystal, and any on an element, but not those behind its hull of competing phases."]}}